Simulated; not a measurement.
{"formula": "MgHgCd2S4", "space_group": "I-42m", "property": "doping limits", "method": {"name": "r²SCAN+rVV10 supercells of the charged native defects, at one k-point, corrected for their size, and set against HSE06's band edges", "program": "VASP 6.6.1, with our DFT code for the band edges and the permittivity, and pydefect 0.10.1 for the correction", "known_error": "Where two crystals' limits differed by 0.75 eV or more, the one with the lower value had reached the higher measured carrier density in 26 of 26 p-type pairs, mostly against three oxides, and 36 of 47 n-type ones, and in wide gaps the limits can be too hopeful by 0.7 eV or more."}, "notes": ["A limit is the Fermi level at which the first of these native defects costs nothing, and says nothing of whether a dopant dissolves or is shallow.", "The remaining notes are on the crystal's structure and ground state.", "The gap in r²SCAN+rVV10 is typically 20 to 30% too narrow, by our tests."], "values": {"host_band_gap_eV": 2.21, "p_type_limit_above_valence_band_eV": 0.24, "n_type_limit_below_conduction_band_eV": -0.19, "growth_for_these_limits": "the best for each doping"}, "structure": {"cell": {"a": 5.8, "c": 11.644}, "sites": [["Mg", "2a", 0, 0, 0], ["Hg", "2b", 0, 0, 0.5], ["Cd", "4d", 0, 0.5, 0.25], ["S", "8i", 0.2409, 0.2409, 0.1227]], "relaxed_in": "r²SCAN+rVV10", "starting_structure": "a calculated one from the Alexandria database"}, "ground_state": {"method": "r²SCAN+rVV10", "program": "our DFT code", "energy_above_hull_meV_per_atom": 29, "magnetic_order": "none"}, "notes_on_the_results": {"notes": ["The limits are from vacancies of Mg, Hg, Cd and S; interstitial Mg, Hg, Cd and S; the antisites S on Mg, S on Hg, S on Cd, Mg on S, Hg on S and Cd on S. Net charges are in brackets, with any spin. With its electrons paired, each is taken at its usual charges, or, if it has none, at growing charges of both signs, up to one that is too great for it, and beyond 4 only as far as its ions' full charges lead. Unpaired electrons are tried where one of those states has a level for them. A listed state needn't be the defect's stable one anywhere in the gap, and at a high charge may include carriers that the host traps beside it. The supercell has 48 atoms, and its images lie 10.9 Å apart. There, at one mean-value k-point, away from Γ, VASP relaxed 76 defect structures with PBEsol, and then, with r²SCAN+rVV10, each defect's best at each charge that it held. A relaxation stops, often at its first step in the second functional, once it is predicted to gain under 4 meV more in the first or 8 meV in the second, and that gain is counted. One that runs out of steps may have up to 50 meV left. The size correction (after Kumagai and Oba) uses a static permittivity of 9.7 to 10.7 by axis.", "Aligned by the mean electrostatic potential, HSE06's valence-band top lies 0.38 eV below r²SCAN+rVV10's, and its conduction-band bottom 0.25 eV above r²SCAN+rVV10's, whose gap is 1.59 eV with the supercell's settings. These values leave out spin–orbit coupling, which hardly changes the ground state's gap. The chemical potentials are bounded by the crystal's competing phases, calculated in our DFT code with r²SCAN+rVV10 at 0 K. Any lower form of its own formula is ignored. These energies put the crystal 29 meV per atom above its competing phases of other formulas, which is within the functional's error, so it is taken as level with them, which narrows the chemical potentials' range or fixes them.", "p-type limit: 0.24 eV, counted from the valence-band top into the gap. With the Fermi level there, interstitial Mg (2+) costs nothing. By HSE06's edges that is too near the edge to tell whether p-type doping is hindered. This is with chemical potentials, counted from the elements at 0 K, of −3.40 eV for Mg, −0.48 eV for Hg, −1.57 eV for Cd and 0.00 eV for S, in equilibrium with elemental S, solid CdS from the Materials Project, solid HgS from the Materials Project and solid MgS from the Materials Project.", "In that growth, with the Fermi level at the valence-band top, the formation energies, in the order in which the donors would pin it, are −0.48 eV for interstitial Mg (2+), −0.23 eV for interstitial Cd (2+), −0.04 eV for interstitial Hg (2+), 0.53 eV for S on Mg (3+, spin 1/2), 0.41 eV for the S vacancy (2+), 0.94 eV for S on Mg (4+), 0.48 eV for S on Mg (2+), 0.48 eV for Hg on S (2+), 0.93 eV for S on Cd (3+, spin 1/2), 0.65 eV for S on Cd (2+), 1.63 eV for S on Cd (4+), 1.64 eV for Mg on S (4+), 1.73 eV for Cd on S (4+), 1.43 eV for S on Hg (3+, spin 1/2), 1.07 eV for S on Hg (2+), 2.48 eV for S on Hg (4+), 1.95 eV for Cd on S (3+, spin 1/2), 2.39 eV for Mg on S (3+, spin 1/2), 0.94 eV for S on Mg (+, spin 1/2), 2.16 eV for Cd on S (2+), 2.23 eV for Mg on S (2+), 1.16 eV for S on Cd (+, spin 1/2), 1.39 eV for S on Hg (+, spin 1/2), 1.58 eV for interstitial Hg (+, spin 1/2), 2.26 eV for Hg on S (+, spin 1/2), 3.78 eV for Cd on S (+, spin 1/2) and 4.10 eV for Mg on S (+, spin 1/2). Where a defect costs more at a greater charge, by these energies it never takes that charge with the Fermi level in the gap. For Hg on S (4+) there is only a rough estimate from PBEsol, by which it would pin the Fermi level later. Interstitial Mg (2+) has 4 S at 2.41 to 2.44 Å.", "n-type limit: −0.19 eV, counted from the conduction-band bottom into the gap, and so inside the band. Only with the Fermi level there would the Mg vacancy (2−) cost nothing. By HSE06's edges that is too near the edge to tell whether n-type doping is hindered. This is with chemical potentials, counted from the elements at 0 K, of −2.91 eV for Mg, 0.00 eV for Hg, −1.09 eV for Cd and −0.48 eV for S, in equilibrium with elemental Hg, solid CdS from the Materials Project, solid HgS from the Materials Project and solid MgS from the Materials Project.", "In that growth, with the Fermi level at the conduction-band bottom, the formation energies, in the order in which the acceptors would pin it, are 0.37 eV for the Mg vacancy (2−), 0.57 eV for the Cd vacancy (2−), 0.68 eV for the Hg vacancy (2−), 2.11 eV for S on Mg (2−), 2.44 eV for the S vacancy (2−), 2.58 eV for interstitial S (2−), 7.30 eV for Hg on S (4−), 3.67 eV for Hg on S (2−), 2.00 eV for the Mg vacancy (−, spin 1/2), 8.53 eV for Cd on S (4−), 8.71 eV for Mg on S (4−), 2.24 eV for the Cd vacancy (−, spin 1/2), 2.24 eV for the S vacancy (−, spin 1/2), 2.34 eV for the Hg vacancy (−, spin 1/2), 2.52 eV for S on Mg (−, spin 1/2), 5.11 eV for Cd on S (2−), 2.67 eV for interstitial S (−, spin 1/2), 6.31 eV for Mg on S (2−), 3.37 eV for Hg on S (−, spin 1/2), 5.00 eV for Cd on S (−, spin 1/2) and 5.49 eV for Mg on S (−, spin 1/2). Where a defect costs more at a greater charge, by these energies it never takes that charge with the Fermi level in the gap. For a lower form of Mg on S (4−) there is only a rough estimate from PBEsol, by which it would pin the Fermi level later. Around the Mg vacancy (2−), its 4 nearest S (at first 2.44 Å away) move about 0.15 Å inwards.", "S on Mg (4−), S on Mg (3−), Mg on S (3−), Hg on S (3−) and Cd on S (3−) are left out, since each doesn't hold that charge here, and gives electrons to the conduction band or to distant atoms. Whether a defect holds a charge was tested only in PBEsol or r²SCAN, so a state that is left out might be held with the Fermi level between r²SCAN's band edge and HSE06's. The n-type limit lies beyond r²SCAN's own band edge, so such a state could pin the Fermi level sooner. A hole or an electron in a wide orbital that is made of a band's own states is taken to move with that band's edge from r²SCAN to HSE06. The formation energies above include that change, which is 0.38 eV for the Mg vacancy (−, spin 1/2), 0.38 eV for the Hg vacancy (−, spin 1/2), 0.38 eV for the Cd vacancy (−, spin 1/2), 0.49 eV for Hg on S (4−), 0.49 eV for Cd on S (4−) and 0.25 eV for Cd on S (−, spin 1/2)."]}, "run_times": {"this_property": ["Our DFT code, r²SCAN single point, 2 runs (8 atoms): 6 s (75 k-points) and 14 s (200 k-points) on 4 vCPUs (Intel Xeon 6975P-C).", "Our DFT code, r²SCAN single point with band energies, 3 runs (8 atoms): from 8 s (75 k-points, bands at 3 k-points) to 12 s (75 k-points, bands at 49 k-points) on 4 vCPUs, summing to 30 s.", "Our DFT code, HSE06 single point (8 atoms, 75 k-points): 26 s on 16 vCPUs (AMD EPYC).", "Our DFT code, r²SCAN DFPT Γ-point phonons, permittivity and Born charges with their ground state (8 atoms, 75 k-points, further k-points of its own for the field's response): 33 s on 16 vCPUs (AMD EPYC).", "pydefect, finite-size charge corrections, 124 runs: 2 to 4 s each on 4 vCPUs, summing to 5.0 min.", "Its runs, timed or not, include those on the perfect crystal, and any on an element, but not those behind its hull of competing phases."]}}